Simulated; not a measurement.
{"formula": "MgHgS2", "space_group": "I-42d", "property": "infrared spectrum", "method": {"name": "r²SCAN, from the harmonic vibrations at Γ and the Born charges", "program": "dft", "known_error": "In our tests of r²SCAN on 200 measured infrared and Raman lines of 41 crystals, half of the frequencies were within 1.6% and nine in ten within 7%, soft ones worst, but no intensity was compared with a measurement."}, "notes": ["By symmetry, the optical modes are A1 + 3B1, seen in Raman spectra alone; 3B2 + 6E, seen in both Raman and infrared spectra; and 2A2, seen in neither.", "Only a few kinds of bond are examined in naming a mode's motion, so it may also stretch others.", "The lines are at their harmonic, transverse frequencies. Stability away from Γ wasn't calculated. Intensities are areas, averaged over directions and for a mole of the formula as it's written. A relative one has the largest as 100, and is null where symmetry forbids the line. Brackets give the direction of the field that is absorbed. Only the main shares of the kinetic energy are given.", "The values leave out spin–orbit coupling.", "The remaining notes are on the crystal's structure and ground state.", "The gap in r²SCAN is typically 20 to 30% too narrow, by our tests."], "values": {"infrared_active_lines": 9, "strongest_line_cm-1": 312, "its_intensity_km_per_mol": 402, "total_intensity_km_per_mol": 1462, "highest_polar_longitudinal_frequency_cm-1": 391, "lines": [{"frequency_cm-1": 35, "symmetry": "E (⊥ c)", "relative_intensity": 0, "raman_active": true, "kinetic_energy": "Hg 91%"}, {"frequency_cm-1": 52, "symmetry": "B1", "relative_intensity": null, "raman_active": true, "kinetic_energy": "Hg 91%"}, {"frequency_cm-1": 59, "symmetry": "B2 (∥ c)", "relative_intensity": 8, "raman_active": true, "kinetic_energy": "S 41%, Mg 32%, Hg 26%"}, {"frequency_cm-1": 102, "symmetry": "E (⊥ c)", "relative_intensity": 16, "raman_active": true, "kinetic_energy": "S 44%, Mg 33%, Hg 22%"}, {"frequency_cm-1": 183, "symmetry": "E (⊥ c)", "relative_intensity": 24, "raman_active": true, "kinetic_energy": "S 56%, Mg 32%", "motion": "stretches Hg–S"}, {"frequency_cm-1": 228, "symmetry": "B1", "relative_intensity": null, "raman_active": true, "kinetic_energy": "S 58%, Mg 34%", "motion": "stretches Hg–S"}, {"frequency_cm-1": 234, "symmetry": "B2 (∥ c)", "relative_intensity": 56, "raman_active": true, "kinetic_energy": "S 87%", "motion": "stretches Hg–S"}, {"frequency_cm-1": 241, "symmetry": "E (⊥ c)", "relative_intensity": 44, "raman_active": true, "kinetic_energy": "S 89%", "motion": "stretches Hg–S"}, {"frequency_cm-1": 266, "symmetry": "A2", "relative_intensity": null, "raman_active": false, "kinetic_energy": "S 100%", "motion": "stretches Hg–S"}, {"frequency_cm-1": 269, "symmetry": "A1", "relative_intensity": null, "raman_active": true, "kinetic_energy": "S 100%", "motion": "stretches Hg–S"}, {"frequency_cm-1": 286, "symmetry": "A2", "relative_intensity": null, "raman_active": false, "kinetic_energy": "S 100%"}, {"frequency_cm-1": 312, "symmetry": "E (⊥ c)", "relative_intensity": 100, "raman_active": true, "kinetic_energy": "Mg 67%, S 33%", "motion": "stretches Mg–S"}, {"frequency_cm-1": 338, "symmetry": "B1", "relative_intensity": null, "raman_active": true, "kinetic_energy": "Mg 63%, S 37%", "motion": "stretches Mg–S"}, {"frequency_cm-1": 344, "symmetry": "E (⊥ c)", "relative_intensity": 61, "raman_active": true, "kinetic_energy": "Mg 52%, S 48%", "motion": "stretches Mg–S"}, {"frequency_cm-1": 356, "symmetry": "B2 (∥ c)", "relative_intensity": 53, "raman_active": true, "kinetic_energy": "Mg 50%, S 50%", "motion": "stretches Mg–S"}]}, "structure": {"cell": {"a": 5.772, "c": 11.639}, "sites": [["Mg", "4a", 0, 0, 0], ["Hg", "4b", 0, 0, 0.5], ["S", "8d", 0.2316, 0.25, 0.125]], "relaxed_in": "r²SCAN", "starting_structure": "a calculated one from the Alexandria database"}, "ground_state": {"method": "r²SCAN", "program": "dft", "energy_above_hull_meV_per_atom": 36, "magnetic_order": "none"}, "notes_on_the_results": {"notes": ["The Born charges, as means over directions and each element's atoms, are 1.95 for Mg, 2.49 for Hg and −2.22 for S."]}, "run_times": {"this_property": ["r²SCAN DFPT Γ-point phonons, permittivity and Born charges with their ground state (8 atoms, 75 k-points, further k-points of its own for the field's response): 22 s on 16 vCPUs (AMD EPYC)."]}}